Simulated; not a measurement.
{"formula": "Mg2Cu3", "space_group": "Cmce", "property": "relaxed structure and formation energy", "method": {"name": "r²SCAN", "program": "dft", "known_error": "On alloys and other crystals with few anions or none in our tests, it missed measured formation enthalpies by 0.05 eV per atom and volumes by 1.5% on average. Its competing phases and elements may have used any of our builds. Put on one zero, their energies agreed within 0.13 meV per atom in nine of ten, but about one magnetic run in fifty ended in another state."}, "notes": ["A learned potential took the relaxation's first steps, and DFT finished it. No distortion of lower symmetry was looked for, except any that an order of spins or orbitals brings, so the crystal may be unstable against one.", "The hull is built from a list of measured and predicted phases of these elements, in the same method. Most of those were relaxed by a learned potential and then loosely by DFT, which in a few left the potential's cell as it was.", "In our tests the cohesive energies of 22 transition metals missed by 0.4 eV per atom on average, and a compound carries its elements' errors in proportion.", "The states at the Fermi level are averaged over about 0.1 eV.", "A label such as Cu1 counts that element's sites, in the structure's order.", "The formation energy is relative to hcp Mg and fcc Cu.", "Our list of phases has no other structure of this formula, so none was compared."], "structure": {"cell": {"a": 4.905, "b": 8.52, "c": 7.421}, "sites": [["Mg", "8f", 0, 0.1585, 0.4108], ["Cu", "4a", 0, 0, 0], ["Cu", "8e", 0.25, 0.4013, 0.25]], "relaxed_in": "r²SCAN", "before_relaxation": {"source": "a calculated one from the Alexandria database", "space_group": "Cmce", "cell": {"a": 5.056, "b": 8.452, "c": 7.472}, "sites": [["Mg", "8f", 0, 0.1593, 0.4127], ["Cu", "4a", 0, 0, 0], ["Cu", "8e", 0.25, 0.4019, 0.25]]}}, "values": {"formation_energy_eV_per_atom": -0.04, "energy_above_hull_meV_per_atom": 80, "cohesive_energy_eV_per_atom": 3.06, "band_gap_eV": 0.0, "states_at_fermi_level_per_eV_per_atom": 0.36, "unenhanced_sommerfeld_coefficient_mJ_per_K2_per_mol_of_atoms": 0.84, "density_g_per_cm3": 5.12, "volume_Å3_per_atom": 15.5, "magnetic_order": "none", "dimensions_of_bonding": 3, "is_polar": false, "nearest_neighbours_Å": {"Cu–Cu": 2.38, "Mg–Cu": 2.68}, "neighbours": {"Mg": "10 Cu at 2.68 to 3.33 Å and 3 Mg (1 at 3.01 and 2 at 3.19 Å)", "Cu1": "4 Cu at 2.38 Å and 8 Mg (4 at 2.88, 2 at 2.98 and 2 at 3.33 Å) [distorted icosahedron]", "Cu2": "4 Cu (2 at 2.38 and 2 at 2.45 Å) and 6 Mg (2 at 2.68, 2 at 2.78 and 2 at 2.85 Å)"}, "lowest_mixture_of_other_formulas": [{"formula": "MgCu2", "space_group": "Fd-3m", "share_of_atoms": 0.8, "formation_energy_eV_per_atom": -0.126, "structure_is_from": "the Materials Project"}, {"formula": "Mg2Cu", "space_group": "Fddd", "share_of_atoms": 0.2, "formation_energy_eV_per_atom": -0.095, "structure_is_from": "the Materials Project"}], "energy_above_that_mixture_meV_per_atom": 80}, "notes_on_the_results": {"notes": ["No lower state came from starting with parallel spins."]}, "run_times": {"relaxation_and_ground_state": ["The learned potential PET-MAD, first guess at the structure, which DFT may not use (10 atoms): 13 s on 4 vCPUs (AMD EPYC).", "r²SCAN single point, 5 runs (10 atoms): from 11 s (75 k-points, spin-polarised) to 37 s (600 k-points) on 4 vCPUs, summing to 87 s.", "r²SCAN relaxation, 2 runs (10 atoms): 12 s (288 k-points, 4 steps) and 13 s (600 k-points, 5 steps) on 16 vCPUs (AMD EPYC).", "r²SCAN single point with band energies (10 atoms, 320 k-points, bands at 262 k-points): 11 s on 16 vCPUs (AMD EPYC).", "Together these used 16 vCPU-minutes."]}}